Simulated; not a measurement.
{"film": "amorphous In–Ga–Zn oxide (In:Ga:Zn = 1:2:1)", "defect": "a proton", "series": "Protons in whole cells of amorphous In–Ga–Zn oxides, from film to film", "method": "Plane-wave PAW DFT in our DFT code, at the one k-point (¼, ¼, ¼) and at the film's own fixed lattice. r²SCAN found the structures, with the middle of a smooth cutoff at 330 eV in the searches and then at 540 eV. HSE06, DD-PBE0 and HISS are single points at those structures, at 510 eV. DD-PBE0 has 1/ε∞ = 0.287 of exact exchange, by the film's calculated ε∞, and HISS is a double range-separated hybrid. An even number of electrons was relaxed without spin, and then tested for a lower magnetic state in r²SCAN, but not in the hybrids. \"HSE06, relaxed\" has each structure converged again in HSE06. The search alone was at the k-point (½, ½, ½). A site is named by the metals about its O in the perfect film. The proton was relaxed from three starts on every O, and from more on the lower ones, with no anneal of the film. The hydride was relaxed in holes throughout the cell, and again about the lowest. A minimum or a hop wasn't kept if its atoms that move over 0.5 Å are 20 or more, and form a chain across the cell, and so join their own images. A glass can relax for good when it's disturbed. So at low or limiting minima the defect was undone and the film relaxed, and any gain of over 0.05 eV was added back there, and at each minimum that is nearer to that film than to the first. That test can miss a gain, so a low site may still owe some of its depth to one. It can also find a gain that a form hadn't taken, which puts that form too high. At −1, H was also searched throughout the cell as a hydroxyl beside two electrons that metals trap, mostly by drawing two metals together as the O between them made way. That search was at (¼, ¼, ¼), and passed over any form whose undoing left the glass itself lower. Each such form has its own correction for images. It had no hops, so how fast it arises is unknown. The table's energies are r²SCAN single points at 540 eV on the search's structures. An O's lowest minimum may also be one that the search for hops came upon, and the low sites were searched hardest. The cell's lowest were relaxed again at 540 eV. A linear fit of ours, of the hybrids' energies to interatomic distances, then picked any further minima of charge +1 that a hybrid might put under the lowest, and up to three of those were converged too. One was passed over if it lay in another relaxed film, or if its own or a neighbour's undoing showed a gain in r²SCAN, or by that fit one of over half its depth in a hybrid. No value is the fit's. A formation energy has the Fermi level at the same method's conduction edge, with the atoms at rest, counts O from ½O₂ and H from ½H₂, and has Kumagai and Oba's correction for a charge's images, as the mean over the cell's converged structures at that charge. The level is the Fermi level at which the lowest forms that were found at the two charges tie, wherever they lie in the cell. It's counted from that edge, so one in the gap is negative. Lengths, charges and harmonic wavenumbers are r²SCAN's. In, Ga and Zn count as bonded to O within 2.65, 2.35 and 2.5 Å, and to H within 2.45, 2.2 and 2.25. A bond to O is broken or made if it passes that by 0.15 Å on both sides.", "film's_making": "The film is modelled by 8 cubic, periodic and stoichiometric cells of 171 atoms, with no surface and no hydrogen of their own. A learned potential cooled each from a melt, at 10 K/ps from 1,900 to 700 K, at no pressure. r²SCAN relaxed the cells to zero pressure, though a cube keeps a shear stress of about 1 GPa, and aged them: it put a vacancy (neutral, and +2) or a proton at each O, or a hydride beside each metal atom, relaxed, undid that and relaxed again, and kept any form that was over 0.04 eV lower with no O–O or metal–metal bond. A wider search can still find lower ones. A sputtered or ALD film isn't made so, and its structure may differ.", "known_errors": "In six cells of different compositions, r²SCAN's search for the proton went on with more starts at every O and about 70% more hops, which lowered the lowest site in one, by 0.06 eV. An anneal by a learned potential, of 32 ps at up to 900 K, then led to a deeper site in two, by 0.12 and 0.18 eV (9 and 15% of the long-range barrier), or in all six, by up to 0.5, if changes that span the cell count. None of those cells was of lowered density. Some of a site's depth in a hybrid may be a gain of the film's that r²SCAN lacks. The remaining tests were of defects at single sites in such films. Forms in five compositions were relaxed again in cells eight times as large, in r²SCAN at the lower cutoff and with no new search. Some bare vacancies then gave their electrons to the band, and fell by 0.4 to 1.5 eV (30% of r²SCAN's gap or more), so the small cell can hold forms that a film wouldn't. They were all three neutral ones whose filled level lay within 0.3 eV of the conduction edge, three of 13 from there to 0.7, and seven of nine at +1 within 0.6, but none of 13 deeper forms. With electrons kept at the defect, 39 levels moved by 0.05 eV (root mean square; 4% of that gap), and 81 formation energies by 0.06, but 20 others, in which more than five atoms move over 0.5 Å, by 0.18 (15%). At the same structures, 16 r²SCAN levels differed in VASP by 0.04 eV, and 40 formation energies by 0.07 (root mean squares; 3 and 5% of the gap). From each method's conduction edge, 29 levels lay on average 0.57 eV higher in r²SCAN than in the RPA with G₀W₀'s edge, and 0.40 higher in HSE06 (19 and 14% of G₀W₀'s gap). DD-PBE0's and HISS's differed from the RPA's by 2 and 5% of it (root mean squares), though their gaps are 17% wider. Those tests were made before the hydroxyl was searched at −1. With about twice the starts its energy stayed within 0.05 eV at 17 of 24 sites, fell at six, by up to 0.3 eV (about 25% of r²SCAN's gap), and rose at one, by 0.4. A site then also starts from the whole cell's other minima, which lowered about one in eight, by a median of 0.3 eV and up to 1.2. Others may be missed by as much. In cells eight times as large, 20 forms with two electrons trapped beside one H were relaxed again too. Five of the nine whose filled level lay over r²SCAN's conduction edge or within 0.3 eV of it gave them to the band, but none of 11 deeper ones. With their electrons kept, their levels moved by 0.05 eV (root mean square; 3% of r²SCAN's gap). With the hydroxyl, 13 r²SCAN levels differed in VASP by 0.02 eV (2% of the gap), and 11 lay on average 0.57 eV over the RPA's, HSE06's 0.36 over, DD-PBE0's 0.04 under and HISS's 0.06 over (19, 12, 1 and 2% of G₀W₀'s gap). The correction for images puts its whole charge at the H, which by a model of two point charges lowers its level by about 0.02 eV.", "lab_check": "We found no measured thermodynamic level or formation energy of this defect in an amorphous film, so those and their trends with composition are unchecked. r²SCAN and HSE06 make H a shallow donor in crystalline ZnO, In₂O₃ and β-Ga₂O₃, as H or muonium is observed to be, while DD-PBE0 and HISS put its (+1/−1) level 0.3 eV under β-Ga₂O₃'s conduction edge. In dense amorphous InGaZnO₄ each method makes the lowest H⁺ stabler than the lowest H⁻ up to the conduction edge, in all eight cells, and in HSE06 no neutral atom was stable at any of 58 sites, as measured carriers and muons imply. A hydroxyl beside two trapped electrons, which was searched after that check, is stabler than the cell's lowest H⁺ at the edge in one of them in DD-PBE0 and HISS, and in none in r²SCAN or HSE06. With no bar set, H⁻'s filled level there (at the 50 or so sites where it stood out from the valence band) was on average 27% shallower in HSE06 than a measured state that grows with H but may be OH's, and 3 to 6% deeper in HISS and DD-PBE0. Five of hydrogen's harmonic wavenumbers in crystalline ZnO and In₂O₃ were 5.3% from measured ones in r²SCAN (root mean square, with the stretches' anharmonicity taken out), which just misses our bar of 5%. HSE06's gap of amorphous InGaZnO₄ is 21% under measured ones, and DD-PBE0's and HISS's are 8 to 9% over.", "cell": {"name": "cell 8", "atoms": "In18 Ga36 Zn18 O99", "side_Å": 12.93, "film's_density_g/cm³": 5.66, "defects_per_cm³": "5e+20"}, "table_in_r²SCAN": {"columns": "the O and its metals; and at its lowest minimum, H's distances to that O and to the next in Å, the furthest move of an atom of the film in Å, and the energy. Energies are in eV, over the table's lowest.", "rows": ["72 InGaZn 0.980 1.98 0.3 1.41", "73 Ga2Zn2 0.975 2.22 1.0 1.88", "74 Ga2Zn 0.965 2.32 2.0 0.48", "75 In2GaZn 1.033 1.57 0.7 0.97", "76 In3Zn 0.970 2.72 1.1 1.11", "77 In2GaZn 0.984 1.98 1.8 0.71", "78 InGaZn 1.034 1.59 1.3 0.67", "79 Ga2Zn 1.011 1.83 0.4 1.62", "80 InGa2 0.980 1.73 0.6 0.88", "81 InGa2Zn 0.977 2.26 0.7 1.43", "82 InGa2 0.975 2.17 0.7 0.96", "83 In2Ga 0.984 1.94 0.5 0.36", "84 GaZn2 0.979 2.20 1.8 0.75", "85 InGaZn 0.987 1.81 0.9 0.39", "86 InGa2Zn 1.005 1.58 1.8 1.02", "87 In2Ga 0.994 1.71 0.4 0.65", "88 Ga2Zn 0.982 1.92 0.6 0.45", "89 InGa2Zn 0.976 1.96 0.8 1.66", "90 In3Ga 1.006 1.74 1.4 1.38", "91 InZn2 1.013 1.75 0.7 0.81", "92 Ga2Zn2 1.008 1.62 1.2 1.10", "93 In2Ga 0.973 2.45 0.6 0.93", "94 Ga3 1.028 1.58 0.5 0.89", "95 InGa2Zn 0.976 1.92 1.6 1.00", "96 Ga3Zn 0.990 1.83 0.7 1.20", "97 InGaZn2 0.977 2.41 0.8 0.72", "98 Ga3Zn 0.969 2.44 1.0 1.71", "99 In3Ga 0.976 2.06 1.4 0.76", "100 Ga2Zn2 0.978 1.93 0.9 1.26", "101 InGa2 0.970 2.53 0.4 1.14", "102 InGa2 0.968 2.50 1.0 0.87", "103 InGaZn 0.975 2.11 0.9 0.36", "104 In3 0.980 1.80 0.2 1.23", "105 In2Ga2 0.975 2.07 0.3 0.85", "106 Ga3 0.972 2.20 0.5 1.12", "107 InGaZn2 0.965 2.60 1.8 0.46", "108 Ga2Zn 0.980 2.21 0.3 1.32", "109 InGa2 0.976 2.36 0.5 1.53", "110 Ga3 0.973 2.58 0.6 1.26", "111 Ga3 1.033 1.50 0.7 0.85", "112 In2Ga2 0.973 2.13 1.6 0.91", "113 Ga2Zn 0.994 1.74 1.9 0.49", "114 In2GaZn 0.983 1.84 0.7 1.10", "115 Ga3 1.054 1.49 1.2 0.79", "116 Ga2Zn 0.970 2.65 0.8 1.66", "117 InGa2Zn 0.968 2.24 1.3 0.50", "118 Ga2Zn 0.970 2.12 0.6 0.85", "119 In2Ga 0.974 2.12 0.2 0.60", "120 In2GaZn 0.999 1.79 0.9 1.24", "121 In2Ga2 0.995 1.65 0.8 1.49", "122 InGa2 0.984 1.86 1.4 0.57", "123 In2Zn2 0.997 1.68 1.6 0.00", "124 Ga2Zn 0.970 2.37 0.9 1.07", "125 InGa2 0.978 2.05 1.4 0.94", "126 InGa2 0.981 2.50 0.5 1.74", "127 Ga2 1.016 1.64 0.6 1.05", "128 In2Ga2 1.021 1.62 1.2 1.69", "129 GaZn3 0.978 1.88 1.7 0.45", "130 In3Zn 0.975 1.98 1.0 0.68", "131 Ga2Zn 0.970 2.39 0.3 1.48", "132 InGaZn 1.027 1.61 0.5 1.63", "133 In2Ga 0.979 2.15 0.7 1.06", "134 In2GaZn 1.003 1.65 0.8 1.16", "135 InGaZn 0.976 2.16 0.3 1.42", "136 InGa2Zn 0.981 1.75 0.7 1.19", "137 In3Ga 0.984 1.88 0.4 1.61", "138 GaZn3 1.009 1.65 1.0 1.18", "139 Ga3 1.029 1.70 0.9 1.50", "140 InGa2 0.988 1.82 0.3 1.29", "141 InGa2Zn 0.980 2.00 1.1 1.35", "142 InGa2 0.973 2.35 1.3 0.59", "143 In3Ga 1.005 1.56 0.9 1.42", "144 InGa2 0.995 1.86 0.2 0.88", "145 InGaZn2 0.994 1.70 0.4 1.25", "146 InGa2 0.974 2.79 0.2 1.43", "147 In3Ga 0.970 2.06 1.0 1.29", "148 InGa2 1.003 1.80 0.3 0.98", "150 In2Ga 1.015 1.65 0.7 0.67", "151 InGa2Zn 0.997 1.56 0.9 1.33", "152 In2GaZn 0.977 2.05 1.6 1.16", "153 InGa2Zn 0.983 2.35 2.0 1.15", "154 Ga2Zn 1.039 1.58 0.7 0.79", "155 InGa2Zn 0.974 2.30 0.6 1.57", "156 InGaZn 0.968 2.78 0.2 0.89", "157 InGaZn2 1.003 1.59 0.6 1.69", "158 Ga2Zn 0.984 1.77 1.8 0.38", "159 Ga2Zn 1.003 1.80 0.6 1.42", "160 InGaZn 0.992 2.01 0.6 0.96", "161 In2Ga2 0.986 1.87 0.6 1.66", "162 Ga2Zn 0.976 1.92 1.1 0.77", "163 InGa2 1.007 1.55 0.9 1.00", "164 Ga2Zn2 0.994 1.72 0.9 2.08", "165 InGa2Zn 0.998 1.73 0.7 1.47", "166 Ga3 0.967 2.30 0.5 0.89", "167 Ga2Zn 0.974 2.21 1.1 1.09", "168 GaZn2 1.031 1.53 0.6 1.03", "169 In2Ga 0.970 2.54 0.9 1.12", "170 Ga2Zn 0.977 2.19 1.2 1.27"], "mean_eV": 1.07, "standard_deviation_eV": 0.4, "mean_by_metals_eV": {"In2Ga": "0.77 at 7 sites", "InGaZn": "0.97 at 8 sites", "Ga2Zn": "1.01 at 15 sites", "InGaZn2": "1.03 at 4 sites", "Ga3": "1.05 at 7 sites", "InGa2": "1.06 at 14 sites", "In2GaZn": "1.06 at 6 sites", "InGa2Zn": "1.24 at 11 sites", "In3Ga": "1.29 at 5 sites", "In2Ga2": "1.32 at 5 sites", "Ga2Zn2": "1.58 at 4 sites"}}, "O_on_which_no_minimum_was_kept": {"InGa3": 1}, "cell's_gap_eV": {"r²SCAN": 1.71, "HSE06": 2.87, "DD-PBE0": 3.94, "HISS": 3.82, "HSE06, relaxed": 2.92}, "lowest_at_charge_+1": [{"site": "O 123 (In2Zn2)", "its_metals_in_the_perfect_film_(and_how_many_O_each_has)": "Zn at 1.95 Å (4 O), Zn at 1.96 Å (3 O), In at 2.14 Å (6 O), In at 2.37 Å (6 O)", "hydrogen_is": "a hydroxyl", "hydrogen": [{"nearest_O_Å": 0.997, "next_O_Å": 1.68, "between_those_O_Å": 2.64, "nearest_O's_metals": "Zn at 2.01 Å (4 O), In at 2.23 Å (6 O), In at 2.34 Å (6 O)", "Bader_charge_e": 0.61}], "H's_wavenumbers_cm⁻¹": [3094, 1167, 1010], "film's_change": {"furthest_move": "Zn by 1.57 Å", "move_over_0.5_Å": "2 Zn and 1 O", "bonds_broken": "2 Ga–O and 2 Zn–O", "bonds_made": "3 Zn–O"}, "atoms_within_3.5_Å_xyz": "H 0.00 0.00 0.00; O 0.89 0.27 -0.37; O -1.63 0.04 0.40; Zn 0.96 2.12 0.38; Zn -1.38 0.65 2.18; In 0.40 -0.01 -2.65; In 2.25 -1.50 -0.36; O 0.35 1.62 2.32; In -2.11 1.76 -0.95; Ga -2.52 -1.57 0.48; O 1.12 -1.90 -2.08; O -0.85 2.95 0.37; O -0.64 1.78 -2.46; O 1.17 -2.73 1.05; O -1.30 -2.97 -0.01; O -1.36 -1.45 -2.58", "formation_energy_eV": {"r²SCAN": -1.24, "HSE06": -1.09, "DD-PBE0": -0.66, "HISS": -0.77, "HSE06, relaxed": -1.07}}, {"site": "O 123 (In2Zn2)", "its_metals_in_the_perfect_film_(and_how_many_O_each_has)": "Zn at 1.95 Å (4 O), Zn at 1.96 Å (3 O), In at 2.14 Å (6 O), In at 2.37 Å (6 O)", "hydrogen_is": "a hydroxyl", "hydrogen": [{"nearest_O_Å": 0.998, "next_O_Å": 1.68, "between_those_O_Å": 2.64, "nearest_O's_metals": "Zn at 1.95 Å (4 O), In at 2.22 Å (6 O), In at 2.35 Å (6 O)", "Bader_charge_e": 0.62}], "H's_wavenumbers_cm⁻¹": [3078, 1179, 965], "film's_change": {"furthest_move": "Zn by 1.65 Å", "move_over_0.5_Å": "1 Zn and 1 O", "bonds_broken": "2 Ga–O and 1 Zn–O", "bonds_made": "2 Zn–O"}, "atoms_within_3.5_Å_xyz": "H 0.00 0.00 0.00; O 0.87 0.22 -0.43; O -1.63 0.02 0.38; Zn 0.82 2.17 -0.48; Zn -1.45 0.64 2.18; In 0.35 -0.10 -2.70; In 2.25 -1.51 -0.41; In -2.16 1.73 -0.92; O 0.23 1.57 2.48; O -0.47 1.82 -2.29; Ga -2.53 -1.59 0.43; O -0.81 2.92 0.32; O 1.12 -1.95 -2.12; O 1.17 -2.73 1.01; O -1.31 -2.99 -0.07; O -1.36 -1.50 -2.69", "formation_energy_eV": {"r²SCAN": -1.05, "HSE06": -0.89, "DD-PBE0": -0.46, "HISS": -0.57, "HSE06, relaxed": -0.88}}], "lowest_H⁻_at_charge_−1,_from_168_starts": [{"hydrogen_is": "H on metal", "hydrogen": [{"nearest_O_Å": 2.56, "its_metals": "Zn at 1.66 Å (3 O), Zn at 1.68 Å (3 O), In at 2.36 Å (5 O)", "Bader_charge_e": -0.46}], "H's_wavenumbers_cm⁻¹": [1704, 871, 560], "film's_change": {"furthest_move": "Zn by 1.09 Å", "move_over_0.5_Å": "2 Zn and 1 O", "bonds_broken": "2 Zn–O", "bonds_made": "1 In–O"}, "atoms_within_3.5_Å_xyz": "H 0.00 0.00 0.00; Zn 0.39 -0.98 1.29; Zn -0.29 -0.19 -1.65; In 0.06 2.36 0.07; O 0.57 1.59 -1.93; O -2.71 -0.49 0.41; O 0.31 0.32 2.79; O 1.70 -2.23 0.42; O -1.61 1.92 1.40; O 2.03 2.11 0.72; O 0.61 -1.69 -2.43; O -2.03 0.16 -2.29; O -0.92 -2.21 2.00; Ga 2.08 -1.95 -1.37; O 2.88 -0.35 -1.63", "formation_energy_eV": {"r²SCAN": -0.02, "HSE06": -0.16, "DD-PBE0": -0.61, "HISS": -0.59, "HSE06, relaxed": -0.18}}, {"hydrogen_is": "H on metal", "hydrogen": [{"nearest_O_Å": 2.507, "its_metals": "Zn at 1.61 Å (3 O), In at 2.00 Å (5 O)", "Bader_charge_e": -0.44}], "H's_wavenumbers_cm⁻¹": [1666, 825, 585], "film's_change": {"furthest_move": "Zn by 0.96 Å", "move_over_0.5_Å": "1 Zn", "bonds_broken": "1 Zn–O"}, "atoms_within_3.5_Å_xyz": "H 0.00 0.00 0.00; Zn 0.21 -1.06 1.20; In -0.06 2.00 0.00; O 0.46 1.45 -1.99; O 0.21 0.17 2.80; Zn -0.15 -0.25 -2.81; O -1.76 1.74 1.38; O 1.55 -2.38 0.40; O 1.97 1.97 0.67; O -2.79 -0.67 0.29; Ga 1.92 -2.09 -1.38; O 0.46 -2.01 -2.45; O -1.06 -2.33 1.96; O -2.03 0.02 -2.51; O 2.76 -0.52 -1.67", "formation_energy_eV": {"r²SCAN": 0.53, "HSE06": 0.35, "DD-PBE0": -0.12, "HISS": -0.11, "HSE06, relaxed": 0.32}}], "level_(+1/−1)_with_H⁻_alone_at_−1,_from_the_conduction_edge_eV": {"r²SCAN": 0.61, "HSE06": 0.47, "DD-PBE0": 0.02, "HISS": 0.09, "HSE06, relaxed": 0.44}, "methods_agree_on_its_sign": true, "lowest_hydroxyls_beside_two_trapped_electrons_at_charge_−1,_from_379_starts": [{"hydrogen_is": "a hydroxyl", "hydrogen": [{"nearest_O_Å": 0.997, "next_O_Å": 1.62, "between_those_O_Å": 2.61, "nearest_O's_metals": "Zn at 1.98 Å (4 O), Zn at 2.02 Å (5 O), In at 2.24 Å (5 O)", "Bader_charge_e": 0.62}], "trapped_electrons": {"of_the_highest_filled_level": "In with 5 O has 21% (and gains 0.61 e), In with 5 O has 20% (and gains 0.49 e)", "closest_of_those_metals": "In–In at 2.95 Å, against 3.47 in the perfect film"}, "H's_wavenumbers_cm⁻¹": [3072, 1173, 1022], "film's_change": {"furthest_move": "O by 3.10 Å", "move_over_0.5_Å": "4 O and 1 Zn", "bonds_broken": "2 In–O, 1 Ga–O and 2 Zn–O", "bonds_made": "1 In–O and 3 Zn–O"}, "atoms_within_3.5_Å_xyz": "H 0.00 0.00 0.00; O 0.96 0.12 -0.23; O -1.58 -0.34 0.11; Zn 0.89 -0.03 -2.20; Zn 1.84 -0.90 1.28; O -0.58 2.17 1.14; Ga -1.37 -1.99 0.95; In 1.27 2.34 -0.15; O 0.30 -2.10 1.68; O -0.92 0.38 -2.58; Ga -2.30 1.49 0.72; O 1.25 0.52 2.62; Ga -2.45 -0.22 -1.64; O 1.78 1.73 -2.27", "formation_energy_eV": {"r²SCAN": -0.52, "HSE06": -0.8, "DD-PBE0": -1.24, "HISS": -1.09, "HSE06, relaxed": -0.84}, "notes": ["The film doesn't go back once this form is undone, but in r²SCAN stays 0.79 eV over where it began, which could hide a gain of its own."]}, {"hydrogen_is": "a hydroxyl", "hydrogen": [{"nearest_O_Å": 1.008, "next_O_Å": 1.55, "between_those_O_Å": 2.56, "nearest_O's_metals": "Zn at 1.97 Å (4 O), Zn at 1.99 Å (4 O), In at 2.20 Å (6 O)", "Bader_charge_e": 0.63}], "trapped_electrons": {"of_the_highest_filled_level": "Zn with 2 O has 19% (and gains 0.50 e), Ga with 3 O has 18% (and gains 0.69 e)", "closest_of_those_metals": "Zn–Ga at 2.39 Å, against 3.22 in the perfect film"}, "H's_wavenumbers_cm⁻¹": [2854, 1246, 1093], "film's_change": {"furthest_move": "O by 3.44 Å", "move_over_0.5_Å": "3 O and 3 Zn", "bonds_broken": "1 In–O, 1 Ga–O and 4 Zn–O", "bonds_made": "2 In–O and 3 Zn–O"}, "atoms_within_3.5_Å_xyz": "H 0.00 0.00 0.00; O 0.98 0.15 -0.20; O -1.48 -0.43 0.20; Zn 1.72 -0.98 1.23; Zn 1.00 -0.11 -2.18; O -0.44 2.04 1.25; In 1.25 2.33 -0.16; O -0.83 0.26 -2.54; Ga -1.36 -2.08 1.03; Ga -2.21 1.44 0.88; Ga -2.35 -0.29 -1.53; O 0.27 -2.14 1.86; O 1.60 0.38 2.65; O 1.86 1.67 -2.25; O -2.94 1.40 -0.89", "formation_energy_eV": {"r²SCAN": -0.27, "HSE06": -0.44, "DD-PBE0": -0.87, "HISS": -0.74, "HSE06, relaxed": -0.51}, "notes": ["The film doesn't go back once this form is undone, but in r²SCAN stays 1.55 eV over where it began, which could hide a gain of its own."]}], "that_level_with_the_lower_of_H⁻_and_a_hydroxyl_beside_two_trapped_electrons_eV": {"r²SCAN": 0.36, "HSE06": 0.14, "DD-PBE0": -0.29, "HISS": -0.16, "HSE06, relaxed": 0.11}, "methods_agree_on_that_one's_sign": false, "notes": ["The defect was undone at 72 minima of charge +1, and the film gained under 0.05 eV at each."], "run_times": ["rough r²SCAN relaxations of a search, in our DFT code, 179 runs (171 to 172 atoms): 52 to 2,507 s each on 4 vCPUs (AMD EPYC, Intel Xeon).", "r²SCAN single points at the search's sites, with the search for lower states, in our DFT code, 5 runs (172 atoms): 13 to 124 s each on one H200.", "r²SCAN single points at the search's sites, with the search for lower states, in our DFT code (172 atoms): 16 s on one H100.", "r²SCAN relaxation and single point, in our DFT code, 4 runs (172 atoms): 12 to 20 s each on one H200.", "single points in HSE06, DD-PBE0, HISS, with the search for lower states, in our DFT code, 15 runs (171 to 172 atoms): 38 to 59 s each on one H200.", "HSE06 relaxation and single point, in our DFT code, 5 runs (171 to 172 atoms): 21 to 34 s each on one H200.", "r²SCAN relaxation and single point, in our DFT code, 5 runs (171 to 172 atoms): 171 to 923 s each on 8 vCPUs (AMD EPYC, Intel Xeon).", "rough r²SCAN relaxations of a search, in our DFT code (171 atoms): 32 s on 8 vCPUs (AMD EPYC).", "single points in r²SCAN, HSE06, DD-PBE0, HISS, with the search for lower states, in our DFT code (171 atoms): 123 s on one H200.", "single points in HSE06, with the search for lower states, in our DFT code (171 atoms): 39 s on one H200.", "the whole cell's rough r²SCAN force constants, by finite differences, in our DFT code, 12 runs (172 atoms): 129 to 155 s each on one H200.", "r²SCAN saddle search and single point, in our DFT code, 10 runs (172 atoms): 14 to 23 s each on one H200.", "HSE06 saddle search and single point, in our DFT code, 10 runs (172 atoms): 27 to 42 s each on one H200.", "the molecule H₂ in each method, in our DFT code (2 atoms): 43 s on one H200.", "r²SCAN saddle search and single point, in our DFT code, 9 runs (172 atoms): 165 to 485 s each on 8 vCPUs (AMD EPYC, Intel Xeon).", "single points in HSE06, DD-PBE0, HISS, with the search for lower states, in our DFT code, 11 runs (172 atoms): 43 to 58 s each on one H100.", "HSE06 saddle search and single point, in our DFT code, 9 runs (172 atoms): 29 to 39 s each on one H100.", "the whole cell's rough r²SCAN force constants, by finite differences, in our DFT code, 9 runs (172 atoms): 133 to 200 s each on one H100.", "r²SCAN force constants by finite differences, in our DFT code, 4 runs (172 atoms): 14 to 16 s each on one H200.", "HSE06 relaxation and single point, in our DFT code, 2 runs (172 atoms): 30 to 33 s each on one H100.", "r²SCAN force constants by finite differences, in our DFT code, 2 runs (172 atoms): 402 to 727 s each on 8 vCPUs (AMD EPYC, Intel Xeon)."]}